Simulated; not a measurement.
{"property": "formation energy and charge levels of a defect in a 2D semiconductor or insulator", "host": "monolayer GaTe (GaSe type)", "formula": "GaTe", "defect": "an adatom of Pt", "symbol": "Pt_ad", "series": ["Adatoms on monolayer GaTe, with what is put in changing", "Monolayers with Pt as an adatom, with the host changing"], "method": "Plane-wave PAW DFT in our DFT code, on a free-standing monolayer that repeats only in its plane, with no symmetry and no vibrations. r²SCAN+rVV10 made 101 rough relaxations in a cell of 36 sites at one k-point, from different sites, remade bonds, random moves and net spins, and from the lowest neutral shapes among 120 relaxations in a learned potential. The search had no starts from the learned potential PET-MAD. In 3,051 other cases its starts gave a neutral form over 0.1 eV (4% of a typical gap) below the other first starts' in 1.0%, and such a form of another defect in 2.4%. That test covered only neutral states. r²SCAN+rVV10 relaxed the lowest few at each charge in the main cell of 144 sites at Γ, and HSE06, which has no dispersion here, relaxed the lowest few of those, and each charge's shape at the next. r²SCAN+rVV10 also tried HSE06's lowest. rev-vdW-DF2 relaxed only r²SCAN+rVV10's lowest, or failing that HSE06's. Each of these three functionals has its own lattice, which is held. Forces were brought under 0.025 eV/Å. The charges from −2 to +2 were tried. The screened hybrid is a single point on HSE06's structure. It is r²SCAN with a share of exact exchange that follows the sheet's calculated screening, from 11% at short range to 100% at long range. Spin–orbit coupling is only in the values that name it, which are single points with any moment along the normal. Each listed charge's lowest state in the main cell was tested by our DFT code's search for lower electronic states. A charged cell is corrected to a lone defect by our own form of the dielectric-slab correction (after Komsa and others, Phys. Rev. X 4, 031044), with r²SCAN+rVV10's static polarisabilities and the far atoms' potentials.", "lab_check_and_known_error": "This kind missed its lab check for levels, sites and ionisation energies, and passed it for the type of doping. The levels were measured by tunnelling in Mo and W dichalcogenides on substrates, while these sheets are free, and are themselves uncertain by 0.1 to 0.35 eV. With spin–orbit shifts added, HSE06's one-electron levels missed 21 measured depths by 0.30 eV on average (14% of the gap, against a mark of 10%), mostly by being shallower, and ordered 87% of clearly different pairs rightly. Its charge transition levels missed 12 by 0.29 eV (15%), the screened hybrid's by 0.27 (14%), and both ordered only 55% rightly. HSE06 had the measured type of doping in 24 of 26 cases, and the site, shape or spin in 10 of 14, some of them measured on thicker crystals, and two hosts' ionisation energies missed by 3% on average. Before doubtful measurements were set aside those were 25 of 29, 10 of 15 and, for three hosts, 6%. No formation energy was checked against a measurement. In r²SCAN+rVV10, and mostly in Mo and W dichalcogenides, a cell about twice as large moved formation energies and levels by 0.02 eV on average (under 1% of the mean energy or gap), though a shallow carrier's can move by 0.2. In that functional VASP repeated 49 formation energies to 0.02 eV on average (0.7% of their mean size), and 99 levels to under 0.01 eV (0.3% of the gap). In 59 cases from across this kind, a search with three times the starts found an HSE06 state that was over 0.1 eV lower (4% of a typical gap) at 10 of 195 charges, by up to 0.85 eV, though at none in a Mo or W dichalcogenide.", "definitions": "A defect counts as named while its guests stay near their sites and no other atom leaves its own by most of a bond. Other defects of the same atoms, such as swaps, weren't searched in full. Charge transition levels are thermodynamic, between the lowest shapes and spins found at each charge, and include the weakly screened energy of charging a sheet in vacuum. Of the band gaps, only the screened hybrid's and G₀W₀'s have that energy too, so a level just beyond another method's edge (a negative depth) can be inside a free sheet's gap. The screened hybrid's depths can be a few tenths of an eV too large, as its gap is mostly wider than G₀W₀'s and lacks spin–orbit coupling. A substrate or a dielectric would narrow the gap, and make donors and acceptors shallower. A carrier spreads over the cell if its mean weight on the outer half of the atoms is over 60% of that on all. A charge that is only such a carrier isn't counted, and a method that doesn't hold a charge has no value for its levels. A defect that is positive at mid-gap acts as a donor, and one that is negative as an acceptor, while a neutral one may still be a deep trap. There two charges are given where a level lies within 0.1 eV, and a neutral defect's spread carrier counts as given up. The screening length is 2π times the in-plane polarisability. One-electron levels are Kohn–Sham eigenvalues above that method's valence band, aligned by the far atoms with no charge correction. They're among the ten bands on either side of the last filled one, less those that spread over the cell. Without spin or spin–orbit coupling each holds two electrons. HSE06's solid reservoirs have r²SCAN+rVV10's cells, which are scaled to its own minimum unless they hold layers, chains or molecules. In a limit that is rich in one of the host's elements, the monolayer sets the other's, and no further compound is considered. A method in which the monolayer is unstable against its elements has no such limits. Heights count from the bent sheet, and nearest atoms are in Å from the defect's middle, with z along the normal. Moments are Hirshfeld's. A small v is a vacancy.", "notes": ["HSE06 suits metals poorly, so its formation energies that rest on metallic Pt are less sure, though the levels don't rest on that. In HSE06, r²SCAN+rVV10 and rev-vdW-DF2 that metal has a cohesion of about 4.9, 6.1 and 5.9 eV an atom.", "Pt_ad(0) didn't stay as it's named, since its atoms rearranged or came loose, and its values are of the form that is described.", "At the charge +2, r²SCAN+rVV10 didn't hold a further hole at the defect.", "At the charge +1 the atoms ended in HSE06 as another defect than when neutral, or didn't settle, so the levels and the stable charges leave it out.", "At the charge -1 the atoms ended in HSE06 as another defect than when neutral, or didn't settle, so the levels and the stable charges leave it out.", "At the charge -2 the atoms ended in HSE06 as another defect than when neutral, or didn't settle, so the levels and the stable charges leave it out."], "host_values": {"lattice_constants_Å": {"HSE06": [4.091], "r²SCAN+rVV10": [4.064], "rev-vdW-DF2": [4.107]}, "bonds_in_HSE06_Å": {"Ga–Ga": [2.45], "Ga–Te": [2.67]}, "band_gap_eV": {"HSE06": 2.17, "screened hybrid": 2.83, "r²SCAN+rVV10": 1.85, "rev-vdW-DF2": 1.45, "r²SCAN+rVV10 with spin–orbit coupling": 1.71, "G₀W₀ from r²SCAN, on HSE06's structure": 2.87}, "valence_band_from_the_vacuum_eV": {"HSE06": -5.73, "screened hybrid": -6.09, "r²SCAN+rVV10": -5.54, "rev-vdW-DF2": -5.5, "r²SCAN+rVV10 with spin–orbit coupling": -5.41}, "static_screening_length_in_r²SCAN+rVV10_Å": 44.5, "carriers_trapped_by_the_perfect_sheet": {"about": "In the same cells and methods, the sheet with no defect was searched for a pair of holes or of electrons that traps itself, from joined atoms and broken bonds, and in HSE06 for a single carrier, from a few distortions. A positive depth means that they are lower trapped than in the band, and a negative one that the state is metastable. No barrier to trapping was calculated, and none of this was checked against a measurement.", "states": [{"carriers": "a hole", "structure_in_HSE06": "No bond is made or broken. The largest moment is 0.07 μB, on Te.", "transition": "(+1/0)", "above_the_valence_band_eV": {"HSE06": -0.29, "screened hybrid": 0.07}}]}, "formation_energy_eV_per_formula_unit": {"HSE06": -0.93, "r²SCAN+rVV10": -0.72, "rev-vdW-DF2": -0.58}}, "formation_energy_when_neutral_eV": {"caution": "Some of these results are doubtful; see the notes after them.", "from fcc Pt": {"HSE06": 0.77, "r²SCAN+rVV10": 1.21, "rev-vdW-DF2": 1.08}, "notes_on_the_results": {"caution": ["At the charge 0 the atoms didn't stay as named."]}}, "energy_released_as_the_free_neutral_atom_joins_the_sheet_eV": {"HSE06": 4.08, "r²SCAN+rVV10": 4.9, "rev-vdW-DF2": 4.82}, "charge_with_the_Fermi_level_at_mid_gap": {}, "charges_stable_within_the_gap": {"HSE06": [0], "screened hybrid": [0]}, "charge_transition_levels": [], "agreement_of_the_methods": "HSE06, r²SCAN+rVV10 and rev-vdW-DF2 agree on the sign of the formation energy from the elements, and span 0.44 eV, or 36% of the largest.", "states": [{"charge": 0, "method": "HSE06", "net_spin_μB": 0, "structure": "One Pt lies 1.91 Å from the sheet's middle plane, in a hollow, with 3 Ga at 2.50 (×2) and 2.52 Å and 3 Te at 2.68 (×2) and 2.70 Å.", "Bader_charges_e": ["Pt -0.73"], "one_electron_levels_in_the_gap_eV": {"HSE06": ["2.10: empty, 54% on Te, 40% on Ga, 5% on Pt"], "r²SCAN+rVV10 with spin–orbit coupling": ["0.04 (×2): filled", "0.11 (×2): filled", "1.60 (×2): empty"]}, "nearest_atoms": ["Pt 0.00 0.00 1.99", "Ga 2.09 -1.20 1.32", "Ga -2.11 -1.19 1.33", "Ga -0.02 2.43 1.33", "Te -0.02 -2.57 2.73", "Te 2.22 1.31 2.73", "Te -2.24 1.30 2.73", "Ga 2.06 -1.18 -1.15", "Ga -0.01 2.40 -1.14", "Ga -2.08 -1.18 -1.14"]}], "lowest_neutral_shapes_of_the_search": [{"method": "r²SCAN+rVV10, roughly, in the small cell", "above_the_lowest_eV": 0.0, "net_spin_μB": 0, "structure": "One Pt lies 0.30 Å beyond the sheet's outer plane of atoms, in a hollow, with 1 Ga at 2.29 Å and 2 Te at 2.52 Å. Of the host's atoms, these have drawn apart: Ga–Te from 2.66 to 3.47 Å and Ga–Te from 2.66 to 3.58 Å."}, {"method": "r²SCAN+rVV10, roughly, in the small cell", "above_the_lowest_eV": 1.28, "net_spin_μB": 0, "structure": "One Pt lies 1.39 Å beyond the sheet's outer plane of atoms, in a hollow, with 3 Te at 2.58, 2.64 and 2.66 Å."}, {"method": "r²SCAN+rVV10, roughly, in the small cell", "above_the_lowest_eV": 1.92, "net_spin_μB": 0, "structure": "One Pt lies 2.09 Å beyond the sheet's outer plane of atoms, leaning from its nearest atom, with 1 Te at 2.36 Å."}], "run_times": ["r²SCAN+rVV10 single point in our DFT code (36 atoms): 15 s on 4 vCPUs (AMD EPYC).", "r²SCAN+rVV10 rough relaxations of the search, up to eight in turn, in our DFT code, 19 runs (37 atoms): 78 to 1,935 s each on 4 vCPUs (AMD EPYC 9755).", "relaxations with a learned potential, and not DFT (37 atoms): 10 s on one shared H100.", "r²SCAN+rVV10 single point in our DFT code, 4 runs (144 to 145 atoms): 92 to 234 s each on 16 vCPUs (AMD EPYC, AMD EPYC 9755).", "r²SCAN+rVV10 relaxation in our DFT code, 7 runs (145 atoms): 416 to 1,378 s each on 16 vCPUs (AMD EPYC 9755, Intel Xeon Platinum 8488C).", "r²SCAN+rVV10 relaxation in our DFT code, in which at least one calculation stopped for want of memory, 3 runs (145 atoms): 279 to 306 s each on 16 vCPUs (AMD EPYC 9755).", "r²SCAN+rVV10 relaxation in our DFT code, 3 runs (145 atoms): 28 to 56 s each on one H100.", "HSE06 single point in our DFT code (144 atoms): 19 s on one H200.", "HSE06 relaxation in our DFT code, 12 runs (145 atoms): 17 to 47 s each on one H100.", "r²SCAN+rVV10 search for a lower electronic state in our DFT code, in which at least one calculation stopped for want of memory, 5 runs (145 atoms): 230 to 790 s each on 16 vCPUs (AMD EPYC 9755).", "r²SCAN+rVV10 search for a lower electronic state in our DFT code, 5 runs (145 atoms): 24 to 28 s each on one H100.", "HSE06 search for a lower electronic state in our DFT code, 5 runs (145 atoms): 55 to 77 s each on one H100.", "screened hybrid single point in our DFT code (144 atoms): 80 s on one H200.", "screened hybrid single point with a search for a lower electronic state in our DFT code, 4 runs (145 atoms): 109 to 315 s each on one H100.", "rev-vdW-DF2 single point in our DFT code (144 atoms): 58 s on 16 vCPUs (AMD EPYC).", "rev-vdW-DF2 relaxation with a search for a lower electronic state in our DFT code, 4 runs (145 atoms): 237 to 869 s each on 16 vCPUs (AMD EPYC 9755).", "r²SCAN+rVV10 spin–orbit single point in our DFT code (144 atoms): 25 s on one H200.", "r²SCAN+rVV10 spin–orbit single point with a search for a lower electronic state in our DFT code, 4 runs (145 atoms): 39 to 80 s each on one H100.", "r²SCAN+rVV10 single point in our DFT code, in which at least one calculation stopped for want of memory, 2 runs (145 atoms): 273 to 329 s each on 16 vCPUs (AMD EPYC 9755).", "r²SCAN+rVV10 single point in our DFT code, 2 runs (145 atoms): 16 s each on one H100."]}